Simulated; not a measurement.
{"formula": "CsPmMgTe3", "space_group": "P2_1/m", "property": "band gap", "method": {"name": "HSE06, without phonons or spin–orbit coupling, but for the values that name the coupling", "program": "our DFT code", "known_error": "In our tests on six semiconductors with 4f electrons in the core, HSE06's gap was narrower than the measured one, mostly an edge of absorption, by 0.35 eV on average and by up to 0.6."}, "notes": ["Real 4f levels can lie within the gap, and absorb light below it.", "The remaining notes are on the crystal's structure and ground state.", "Pm is calculated as trivalent, with its 4f electrons held in the core, so their moment and levels are left out. Its PAW file is pslibrary's, regenerated with an added f projector that was set by agreement with VASP.", "The ground state's values with spin–orbit coupling are our DFT code's without it, plus the changes that VASP finds in r²SCAN, since our DFT code can't add it with our PAW files that hold 4f electrons in the core."], "caution": "The crystal's structure or ground state is in some doubt; see the notes after the results.", "values": {"band_gap_eV": 2.3, "gap_type": "direct", "valence_top_at": "Γ", "conduction_bottom_at": "Γ", "least_direct_gap_eV": 2.3, "band_gap_with_spin_orbit_eV": 2.03, "least_direct_gap_with_spin_orbit_eV": 2.03}, "structure": {"cell": {"a": 10.154, "b": 4.586, "c": 10.888, "beta": 109.33}, "sites": [["Cs", "2e", 0.2173, 0.25, 0.2471], ["Pm", "2e", 0.6725, 0.25, 0.1312], ["Mg", "2e", 0.083, 0.25, 0.6115], ["Te", "2e", 0.1118, 0.25, 0.8707], ["Te", "2e", 0.5245, 0.25, 0.834], ["Te", "2e", 0.7958, 0.25, 0.4566]], "relaxed_in": "r²SCAN+rVV10", "starting_structure": "a calculated one from the Alexandria database"}, "ground_state": {"method": "r²SCAN+rVV10", "program": "our DFT code", "energy_above_hull_meV_per_atom": 13, "band_gap_eV": 1.92, "band_gap_with_spin_orbit_eV": 1.65, "magnetic_order_without_4f_moments": "none"}, "notes_on_the_results": {"notes": ["The gap with spin–orbit coupling is HSE06's, less the 0.27 eV that the coupling takes from the gap in VASP's r²SCAN on this structure. That is only an estimate, and may be too wide, since VASP's band edges weren't searched for. The least direct gap with it is estimated in the same way. The coupling can't be added in our DFT code, since our PAW files with 4f electrons in the core are only scalar-relativistic.", "The remaining notes are on the crystal's structure and ground state.", "The ground state's band edges weren't searched for again with spin–orbit coupling, so its gap with that may be too wide."]}, "run_times": {"this_property": ["Our DFT code, HSE06 single point with band energies (12 atoms, 30 k-points, bands at 6 k-points): 3.6 min on 32 vCPUs (Intel Xeon)."]}}